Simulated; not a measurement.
{"formula": "MoRu3", "space_group": "Imm2", "property": "band gap", "method": {"name": "HSE06, without phonons or spin–orbit coupling", "program": "dft", "known_error": "In our tests HSE06 closed several narrow gaps, of up to 0.3 eV, and an optical one of 0.75 eV. A zero can also be false where the real crystal has a lower symmetry."}, "caution": "The crystal's structure or ground state is in some doubt; see the notes after the results.", "structure": {"cell": {"a": 2.733, "b": 8.647, "c": 4.731}, "sites": [["Mo", "2a", 0, 0, 0], ["Ru", "2b", 0, 0.5, 0.0032], ["Ru", "4d", 0, 0.2483, 0.6708]], "relaxed_in": "r²SCAN", "starting_structure": "a calculated one from the Alexandria database"}, "values": {"band_gap_eV": 0.0}, "ground_state": {"method": "r²SCAN", "program": "dft", "energy_above_hull_meV_per_atom": 32, "band_gap_eV": 0.0, "magnetic_order": "none"}, "notes_on_the_results": {"notes": ["The remaining notes are on the crystal's structure and ground state.", "The crystal lies 32 meV per atom above another structure of this formula, one from the Materials Project in space group P6_3/mmc."]}, "run_times": {"this_property": ["HSE06 single point with band energies (4 atoms, 360 k-points, bands at 9 k-points): 91 s on 16 vCPUs (AMD EPYC)."]}}